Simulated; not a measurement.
{"formula": "NbVAu", "space_group": "Fmm2", "property": "Bader charges", "method": {"name": "r²SCAN, with Bader's analysis of the density", "program": "our DFT code", "known_error": "In our tests on over 100 crystals, our DFT code's and VASP's mean charges of an element differed by 0.01 e in the median, and by about 0.3 e at most, in perchlorates, where our DFT code's match a calculation with all the electrons."}, "notes": ["A Bader charge is not an oxidation state: in a salt it's usually smaller, and in an alloy it also counts how the atoms share the space.", "Our own script averages the atoms' charges, and gives any maximum of the density on a bond between two like atoms of a non-metal or metalloid to those atoms.", "Electrons between the atoms, as in an electride, count as an atom's unless the density has a maximum there.", "The values leave out spin–orbit coupling."], "caution": "The crystal's structure or ground state is in some doubt; see the notes after the results.", "values": {"mean_charges_e": {"Nb": 0.32, "V": 0.56, "Au": -0.88}, "mean_basin_volumes_Å3": {"Nb": 16.5, "V": 12.7, "Au": 19.8}}, "structure": {"cell": {"a": 3.535, "b": 4.196, "c": 13.213}, "sites": [["Nb", "4a", 0, 0, 0], ["V", "4a", 0, 0, 0.3377], ["Au", "4a", 0, 0, 0.6763]], "relaxed_in": "r²SCAN", "starting_structure": "a calculated one from the Alexandria database"}, "ground_state": {"method": "r²SCAN", "program": "our DFT code", "energy_above_hull_meV_per_atom": 90, "magnetic_order": "antiferromagnetic"}, "notes_on_the_results": {"notes": ["The remaining notes are on the crystal's structure and ground state.", "Only some starts reach its moments, and DFT often gives such a metal moments that the real one lacks, so this one's may not be real."]}, "run_times": {"this_property": ["Our DFT code, r²SCAN single point with Bader charges (6 atoms, 2,304 k-points, spin-polarised): 2.4 min on 16 vCPUs (Intel Xeon)."]}}